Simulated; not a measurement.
{"formula": "NaCdVO4", "space_group": "Cmcm", "property": "infrared spectrum", "method": {"name": "r²SCAN, from the harmonic vibrations at Γ and the Born charges", "program": "dft", "known_error": "In our tests of r²SCAN on 200 measured infrared and Raman lines of 41 crystals, half of the frequencies were within 1.6% and nine in ten within 7%, soft ones worst, but no intensity was compared with a measurement."}, "notes": ["By symmetry, the optical modes are 6Ag + 5B1g + 2B2g + 5B3g, seen in Raman spectra alone; 6B1u + 7B2u + 5B3u, seen in infrared spectra alone; and 3Au, seen in neither.", "Only a few kinds of bond are examined in naming a mode's motion, so it may also stretch others.", "The lines are at their harmonic, transverse frequencies. Stability away from Γ wasn't calculated. Intensities are areas, averaged over directions and for a mole of the formula as it's written. A relative one has the largest as 100, and is null where symmetry forbids the line. Brackets give the direction of the field that is absorbed. Only the main shares of the kinetic energy are given.", "The remaining notes are on the crystal's structure and ground state.", "In a chromate or an alkali metal's vanadate, the gap in r²SCAN can be too wide, as four were by 15 to 23% in our tests."], "caution": "The crystal's structure or ground state is in some doubt; see the notes after the results.", "structure": {"cell": {"a": 5.828, "b": 9.129, "c": 7.034}, "sites": [["Na", "4c", 0, 0.3174, 0.25], ["Cd", "4a", 0, 0, 0], ["V", "4c", 0, 0.6498, 0.25], ["O", "8f", 0, 0.2423, 0.5562], ["O", "8g", 0.242, 0.5373, 0.25]], "relaxed_in": "r²SCAN", "starting_structure": "a calculated one from the Materials Project"}, "values": {"infrared_active_lines": 18, "strongest_line_cm-1": 736, "its_intensity_km_per_mol": 1394, "total_intensity_km_per_mol": 4574, "highest_polar_longitudinal_frequency_cm-1": 960, "lines": [{"frequency_cm-1": 59, "symmetry": "B3u (∥ a)", "relative_intensity": 9, "raman_active": false, "kinetic_energy": "Na 47%, O 47%"}, {"frequency_cm-1": 76, "symmetry": "B3g", "relative_intensity": null, "raman_active": true, "kinetic_energy": "O 40%, Na 31%, V 29%"}, {"frequency_cm-1": 77, "symmetry": "B1g", "relative_intensity": null, "raman_active": true, "kinetic_energy": "Na 84%"}, {"frequency_cm-1": 88, "symmetry": "Au", "relative_intensity": null, "raman_active": false, "kinetic_energy": "Cd 94%"}, {"frequency_cm-1": 99, "symmetry": "B1u (∥ c)", "relative_intensity": 0, "raman_active": false, "kinetic_energy": "Cd 64%, O 22%"}, {"frequency_cm-1": 124, "symmetry": "B3u (∥ a)", "relative_intensity": 0, "raman_active": false, "kinetic_energy": "Na 41%, O 29%, Cd 27%"}, {"frequency_cm-1": 136, "symmetry": "B1u (∥ c)", "relative_intensity": 1, "raman_active": false, "kinetic_energy": "Cd 72%"}, {"frequency_cm-1": 144, "symmetry": "B1g", "relative_intensity": null, "raman_active": true, "kinetic_energy": "O 87%", "motion": "turns VO₄ groups"}, {"frequency_cm-1": 149, "symmetry": "Ag", "relative_intensity": null, "raman_active": true, "kinetic_energy": "Na 35%, V 34%, O 31%", "motion": "shifts VO₄ groups"}, {"frequency_cm-1": 160, "symmetry": "B1g", "relative_intensity": null, "raman_active": true, "kinetic_energy": "O 55%, V 36%", "motion": "shifts VO₄ groups"}, {"frequency_cm-1": 161, "symmetry": "B2u (∥ b)", "relative_intensity": 4, "raman_active": false, "kinetic_energy": "Cd 92%"}, {"frequency_cm-1": 162, "symmetry": "Au", "relative_intensity": null, "raman_active": false, "kinetic_energy": "O 95%", "motion": "turns VO₄ groups"}, {"frequency_cm-1": 185, "symmetry": "B3u (∥ a)", "relative_intensity": 13, "raman_active": false, "kinetic_energy": "O 65%, Cd 26%"}, {"frequency_cm-1": 193, "symmetry": "B2u (∥ b)", "relative_intensity": 0, "raman_active": false, "kinetic_energy": "Na 73%, Cd 25%"}, {"frequency_cm-1": 195, "symmetry": "B2g", "relative_intensity": null, "raman_active": true, "kinetic_energy": "O 100%", "motion": "turns VO₄ groups"}, {"frequency_cm-1": 198, "symmetry": "Ag", "relative_intensity": null, "raman_active": true, "kinetic_energy": "Na 62%, O 26%"}, {"frequency_cm-1": 208, "symmetry": "B2u (∥ b)", "relative_intensity": 15, "raman_active": false, "kinetic_energy": "Cd 36%, O 31%, V 20%"}, {"frequency_cm-1": 248, "symmetry": "B1u (∥ c)", "relative_intensity": 13, "raman_active": false, "kinetic_energy": "Na 39%, O 35%", "motion": "stretches Cd–O"}, {"frequency_cm-1": 268, "symmetry": "B3g", "relative_intensity": null, "raman_active": true, "kinetic_energy": "Na 40%, O 32%, V 27%"}, {"frequency_cm-1": 310, "symmetry": "B1u (∥ c)", "relative_intensity": 0, "raman_active": false, "kinetic_energy": "O 60%, Na 34%", "motion": "turns VO₄ groups"}, {"frequency_cm-1": 333, "symmetry": "B3g", "relative_intensity": null, "raman_active": true, "kinetic_energy": "O 71%, Na 26%", "motion": "turns VO₄ groups"}, {"frequency_cm-1": 337, "symmetry": "B3u (∥ a)", "relative_intensity": 0, "raman_active": false, "kinetic_energy": "O 70%, V 28%", "motion": "bends VO₄ groups"}, {"frequency_cm-1": 339, "symmetry": "B2g", "relative_intensity": null, "raman_active": true, "kinetic_energy": "O 100%", "motion": "bends VO₄ groups"}, {"frequency_cm-1": 348, "symmetry": "Au", "relative_intensity": null, "raman_active": false, "kinetic_energy": "O 99%", "motion": "bends VO₄ groups"}, {"frequency_cm-1": 349, "symmetry": "Ag", "relative_intensity": null, "raman_active": true, "kinetic_energy": "O 96%", "motion": "bends VO₄ groups"}, {"frequency_cm-1": 370, "symmetry": "B1g", "relative_intensity": null, "raman_active": true, "kinetic_energy": "O 83%, V 16%", "motion": "bends VO₄ groups"}, {"frequency_cm-1": 376, "symmetry": "B2u (∥ b)", "relative_intensity": 0, "raman_active": false, "kinetic_energy": "O 82%, V 16%", "motion": "bends VO₄ groups"}, {"frequency_cm-1": 379, "symmetry": "B3g", "relative_intensity": null, "raman_active": true, "kinetic_energy": "O 89%", "motion": "bends VO₄ groups"}, {"frequency_cm-1": 392, "symmetry": "B1u (∥ c)", "relative_intensity": 5, "raman_active": false, "kinetic_energy": "O 82%", "motion": "bends VO₄ groups"}, {"frequency_cm-1": 416, "symmetry": "Ag", "relative_intensity": null, "raman_active": true, "kinetic_energy": "O 85%", "motion": "bends VO₄ groups"}, {"frequency_cm-1": 416, "symmetry": "B2u (∥ b)", "relative_intensity": 6, "raman_active": false, "kinetic_energy": "O 90%", "motion": "bends VO₄ groups"}, {"frequency_cm-1": 713, "symmetry": "B1g", "relative_intensity": null, "raman_active": true, "kinetic_energy": "O 62%, V 38%", "motion": "stretches V–O antisymmetrically"}, {"frequency_cm-1": 736, "symmetry": "B3u (∥ a)", "relative_intensity": 100, "raman_active": false, "kinetic_energy": "O 63%, V 36%", "motion": "stretches V–O antisymmetrically"}, {"frequency_cm-1": 773, "symmetry": "Ag", "relative_intensity": null, "raman_active": true, "kinetic_energy": "O 70%, V 30%", "motion": "stretches V–O antisymmetrically"}, {"frequency_cm-1": 779, "symmetry": "B2u (∥ b)", "relative_intensity": 57, "raman_active": false, "kinetic_energy": "O 78%, V 22%", "motion": "stretches V–O"}, {"frequency_cm-1": 848, "symmetry": "B1u (∥ c)", "relative_intensity": 73, "raman_active": false, "kinetic_energy": "O 67%, V 32%", "motion": "stretches V–O antisymmetrically"}, {"frequency_cm-1": 886, "symmetry": "Ag", "relative_intensity": null, "raman_active": true, "kinetic_energy": "O 93%", "motion": "stretches V–O"}, {"frequency_cm-1": 892, "symmetry": "B3g", "relative_intensity": null, "raman_active": true, "kinetic_energy": "O 68%, V 32%", "motion": "stretches V–O antisymmetrically"}, {"frequency_cm-1": 900, "symmetry": "B2u (∥ b)", "relative_intensity": 32, "raman_active": false, "kinetic_energy": "O 89%", "motion": "stretches V–O"}]}, "ground_state": {"method": "r²SCAN", "program": "dft", "energy_above_hull_meV_per_atom": 0, "magnetic_order": "none"}, "notes_on_the_results": {"notes": ["The Born charges, as means over directions and each element's atoms, are 1.12 for Na, 2.70 for Cd, 3.51 for V and −1.83 for O. A line's dipole needn't follow from the mean Born charges, since their principal values run from −3.72 to −0.81 for O.", "The remaining notes are on the crystal's structure and ground state.", "Learned potentials relaxed some other structures of this formula and put them higher, and DFT didn't calculate them, so one may still be lower."]}, "run_times": {"this_property": ["r²SCAN DFPT Γ-point phonons, permittivity and Born charges with their ground state (14 atoms, 48 k-points, further k-points of its own for the field's response): 21 s on 16 vCPUs (Intel Xeon)."]}}